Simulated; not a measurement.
{"formula": "LaAg2Si2", "space_group": "P4/nmm", "property": "Bader charges", "method": {"name": "r²SCAN, with Bader's analysis of the density", "program": "our DFT code", "known_error": "In our tests on over 100 crystals, our DFT code's and VASP's mean charges of an element differed by 0.01 e in the median, and by about 0.3 e at most, in perchlorates, where our DFT code's match a calculation with all the electrons."}, "notes": ["Sites are numbered by element in the order of the structure's list, and are given only where an element's atoms differ by 0.05 e or more.", "A Bader charge is not an oxidation state: in a salt it's usually smaller, and in an alloy it also counts how the atoms share the space.", "Our own script averages the atoms' charges, and gives any maximum of the density on a bond between two like atoms of a non-metal or metalloid to those atoms.", "Electrons between the atoms, as in an electride, count as an atom's unless the density has a maximum there."], "values": {"mean_charges_e": {"La": 1.58, "Ag": -0.56, "Si": -0.23}, "charges_of_unlike_sites_e": {"Ag1": -0.42, "Ag2": -0.7, "Si1": -0.13, "Si2": -0.33}, "mean_basin_volumes_Å3": {"La": 22.3, "Ag": 20.2, "Si": 18.9}}, "structure": {"origin_choice": 2, "cell": {"a": 4.383, "c": 10.449}, "sites": [["La", "2c", 0.25, 0.25, 0.2543], ["Ag", "2a", 0.75, 0.25, 0], ["Ag", "2c", 0.25, 0.25, 0.626], ["Si", "2b", 0.75, 0.25, 0.5], ["Si", "2c", 0.25, 0.25, 0.865]], "relaxed_in": "r²SCAN", "starting_structure": "a guess, made by putting other elements into a known structure and scaling its cell"}, "ground_state": {"method": "r²SCAN", "program": "our DFT code", "energy_above_hull_meV_per_atom": 139, "magnetic_order": "none"}, "notes_on_the_results": {"notes": ["The remaining notes are on the crystal's structure and ground state.", "The crystal lies 139 meV per atom above another structure of this formula, a measured one (COD 1509662) in space group I4/mmm."]}, "run_times": {"this_property": ["Our DFT code, r²SCAN single point with Bader charges (10 atoms, 432 k-points): 44 s on 4 vCPUs (Intel Xeon)."]}}